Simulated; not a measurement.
{"formula": "TiVCo", "space_group": "Amm2", "property": "electric field gradients and quadrupole couplings", "method": {"name": "r²SCAN", "program": "dft", "known_error": "In our tests on 74 crystals, 83 quadrupole couplings of various elements lay typically 10% from the measured ones, and within 25% four times in five, though small ones can be far off."}, "notes": ["The gradients are for atoms at rest. Vzz is the tensor's principal value of largest size. A coupling is the size of eQVzz/h, for the isotope's tabulated quadrupole moment Q (Stone, IAEA, INDC(NDS)-0833, 2021). A site's number counts its element's sites in the structure's order.", "The remaining notes are on the crystal's structure and ground state.", "r²SCAN puts the magnetic metals Cr, Fe and Co too low in energy beside many of their compounds, so one that has been made can seem unstable, most of all where that element is among its competing phases."], "caution": "Some of these results are doubtful; see the notes after them.", "structure": {"cell": {"a": 7.747, "b": 4.876, "c": 8.414}, "sites": [["Ti", "4c", 0.1946, 0, 0], ["Ti", "4c", 0.3228, 0, 0.3289], ["V", "4c", 0.2652, 0, 0.6618], ["V", "4d", 0, 0.2429, 0.2604], ["Co", "2a", 0, 0, 0.5034], ["Co", "2b", 0.5, 0, 0.8388], ["Co", "4e", 0.5, 0.24, 0.0785]], "relaxed_in": "r²SCAN", "starting_structure": "a guess, made by putting other elements into a known structure and scaling its cell"}, "values": {"sites": {"Ti1": {"Vzz_1e21_V_per_m2": -1.73, "asymmetry": 0.37, "isotope": "49Ti", "quadrupole_coupling_size_MHz": 10.3, "highest_NQR_line_MHz": 2.18}, "Ti2": {"Vzz_1e21_V_per_m2": 1.61, "asymmetry": 0.22, "isotope": "49Ti", "quadrupole_coupling_size_MHz": 9.61, "highest_NQR_line_MHz": 2.05}, "V1": {"Vzz_1e21_V_per_m2": -2.23, "asymmetry": 0.36, "Vzz_axis": "along a", "isotope": "51V", "quadrupole_coupling_size_MHz": 2.81, "highest_NQR_line_MHz": 0.594}, "V2": {"Vzz_1e21_V_per_m2": 2.37, "asymmetry": 0.2, "Vzz_axis": "along b (towards a neighbouring V)", "isotope": "51V", "quadrupole_coupling_size_MHz": 2.97, "highest_NQR_line_MHz": 0.635}, "Co1": {"Vzz_1e21_V_per_m2": 0.38, "asymmetry": 0.97, "isotope": "59Co", "quadrupole_coupling_size_MHz": 3.83, "highest_NQR_line_MHz": 0.738}, "Co2": {"Vzz_1e21_V_per_m2": -2.46, "asymmetry": 0.46, "isotope": "59Co", "quadrupole_coupling_size_MHz": 25.0, "highest_NQR_line_MHz": 5.24}, "Co3": {"Vzz_1e21_V_per_m2": 1.29, "asymmetry": 0.14, "isotope": "59Co", "quadrupole_coupling_size_MHz": 13.1, "highest_NQR_line_MHz": 2.8}}}, "ground_state": {"method": "r²SCAN", "program": "dft", "energy_above_hull_meV_per_atom": 91, "magnetic_order": "none"}, "notes_on_the_results": {"notes": ["By Löwdin's projections, V1's d orbitals hold 4.06 electrons, and dxy + dx²−y² − (dxz + dyz)/2 − dz² is −0.04, with z along the axis of Vzz; V2's d orbitals hold 4.07 electrons, and dxy + dx²−y² − (dxz + dyz)/2 − dz² is −0.16, with z along the axis of Vzz. These counts move charge from anions to cations, so they compare only between sites with like neighbours, and to about 0.03 electron. A positive imbalance makes Vzz more positive, but uneven p orbitals, which aren't counted, often outweigh it.", "At Ti1, Ti2, Co1, Co2 and Co3, a coarser mesh of k-points may change the gradient by up to a quarter, or by 0.04 × 10²¹ V/m² where it is small.", "Where the asymmetry is near 1, Vzz's sign and axis say little."]}, "run_times": {"this_property": ["r²SCAN single point with electric field gradients, 2 runs (12 atoms): 33 s (600 k-points) and 54 s (1,200 k-points) on 16 vCPUs (Intel Xeon).", "r²SCAN single point (12 atoms, 600 k-points): 38 s on 16 vCPUs (Intel Xeon).", "Together these used 33 vCPU-minutes."]}}